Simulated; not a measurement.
{"formula": "C14H12CdN8S2", "space_group": "C2/c", "property": "refractive index and optical absorption", "method": {"name": "r²SCAN+rVV10 by independent particles, moved to HSE06's gap, without excitons, local fields, phonons or spin–orbit coupling", "program": "dft", "known_error": "In our tests on 54 crystals with direct gaps over 1.2 eV, it missed the refractive index measured below the gap by 3% on average, while Abbe numbers were about a quarter too high, and absorption near the edge was often only half the measured."}, "notes": ["Local fields, which are strong in a molecule or a molecular ion, would lower the index most along its bonds, and can halve the birefringence.", "The remaining notes are on the crystal's structure and ground state.", "The gap in r²SCAN+rVV10 is typically 20 to 30% too narrow, by our tests."], "values": {"refractive_index_at_long_wavelengths": 1.8, "electronic_permittivity": 3.23, "refractive_index_at_589_nm": 1.84, "refractive_index_at_589_nm_by_polarisation": {"at 28° from c": 1.72, "at 36° from a": 1.85, "along b": 1.94}, "birefringence_at_long_wavelengths": 0.207, "birefringence_at_589_nm": 0.224, "abbe_number": 28, "onset_of_direct_absorption_at_1_per_μm_eV": 4.69, "onset_above_band_gap_eV": 0.06, "onset_of_direct_absorption_at_10_per_μm_eV": 5.37, "direct_absorption_at_589_nm_per_μm": 0, "efficiency_of_an_ideal_solar_cell_0.5_μm_thick_by_direct_absorption_percent": 0.0}, "structure": {"cell": {"a": 22.763, "b": 9.364, "c": 7.83, "beta": 98.79}, "sites": [["Cd", "4c", 0.25, 0.25, 0], ["C", "8f", 0.0216, 0.1362, 0.4726], ["C", "8f", 0.0313, 0.12, 0.9606], ["C", "8f", 0.0463, 0.2829, 0.4515], ["C", "8f", 0.0527, 0.0154, 0.4329], ["C", "8f", 0.1371, 0.4389, 0.804], ["C", "8f", 0.1369, 0.2404, 0.6755], ["C", "8f", 0.2144, 0.0797, 0.3493], ["N", "8f", 0.0906, 0.4472, 0.6811], ["N", "8f", 0.0912, 0.3191, 0.6003], ["N", "8f", 0.1668, 0.3134, 0.8059], ["N", "8f", 0.2406, 0.0138, 0.9263], ["H", "8f", 0.0121, 0.3651, 0.4459], ["H", "8f", 0.0557, 0.2139, 0.9304], ["H", "8f", 0.0673, 0.2895, 0.3352], ["H", "8f", 0.0934, 0.0276, 0.3779], ["H", "8f", 0.1511, 0.4755, 0.3931], ["H", "8f", 0.1473, 0.1342, 0.6356], ["S", "8f", 0.1774, 0.2103, 0.2451]], "relaxed_in": "r²SCAN+rVV10", "starting_structure": "a measured one from the Crystallography Open Database"}, "ground_state": {"method": "r²SCAN+rVV10", "program": "dft", "energy_above_hull_meV_per_atom": 236, "magnetic_order": "none"}, "notes_on_the_results": {"notes": ["Every transition is moved up by 0.86 eV, which makes the least direct gap 4.67 eV, as in HSE06. The band gap in HSE06 is 4.63 eV, and without phonons nothing is absorbed between the two.", "The transition across r²SCAN+rVV10's least direct gap, at Γ, is weak: its Kane energy 2|p|²/m is 0.15 eV, as a mean over polarisations. The first transition at that point whose mean Kane energy is 1 eV or more lies 0.68 eV higher.", "Some polarisation reaches 1 per μm at 4.67 eV, and at 5.17 eV all of them do, a spread of 0.49 eV. The first polarisation lies along a and the last along b, 90° apart.", "Up to 12 eV, the mean ε₂, smoothed by 0.1 eV, has peaks of 5.9 at 6.6 eV and 3.5 at 7.6 eV.", "The onsets share the error of HSE06's gap. In our tests on crystals other than halides to which it gave 4 to 6 eV, HSE06 missed 14 measured band gaps by 0.4 eV on average, nearly always too narrow, and 28 edges of absorption by as much, either way."]}, "run_times": {"this_property": ["HSE06 single point with band energies (74 atoms, 9 k-points, bands at 8 k-points): 29 s on 32 vCPUs (Intel Xeon).", "r²SCAN+rVV10 single point with independent-particle optics (74 atoms, 24 k-points, 12-point k-mesh for the optics, 331 bands, k·p interpolation between the k-points): 49 s on 16 vCPUs (Intel Xeon).", "r²SCAN+rVV10 single point with independent-particle optics (74 atoms, 24 k-points, 1 k-point for the optics, 116 empty bands): 61 s on 16 vCPUs (Intel Xeon).", "Together these used 45 vCPU-minutes."]}}